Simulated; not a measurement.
{"formula": "PdF2", "space_group": "P2_1/c", "property": "spin–orbit splittings at the band edges", "method": {"name": "r²SCAN with spin–orbit coupling", "program": "dft", "known_error": "In our tests on 11 semiconductors with no atom heavier than tellurium, r²SCAN's split-off energies were typically 5% under the measured ones (in Carrier and Wei, arXiv:cond-mat/0403409), while its gaps are usually too narrow, and its spin splittings have had only one test against measurement (Sakano et al., arXiv:1205.3005)."}, "notes": ["The bands, and so the gap, were made self-consistent with spin–orbit coupling, with no atom moved.", "The crystal has an inversion, which with time reversal keeps every level twofold, so no band's spins are split.", "Coordinates of k are in the reciprocal axes of the conventional cell."], "caution": "The crystal's structure or ground state is in some doubt; see the notes after the results.", "values": {"r²SCAN_gap_without_the_coupling_eV": 0.88, "r²SCAN_gap_with_the_coupling_eV": 0.84, "valence_top_at": "zone-boundary point k = (0, 0.5, 0.5)", "conduction_bottom_at": "near k = (0.32, 0, −0.22)", "valence_spin_splitting_meV": 0, "valence_spin_splitting_coefficient_α_eV_Å": 0, "conduction_spin_splitting_meV": 0, "conduction_spin_splitting_coefficient_α_eV_Å": 0}, "structure": {"cell": {"a": 4.103, "b": 3.761, "c": 5.624, "beta": 111.98}, "sites": [["Pd", "2a", 0, 0, 0], ["F", "4e", 0.272, 0.2358, 0.8178]], "relaxed_in": "r²SCAN+rVV10", "starting_structure": "a calculated one from the Open Quantum Materials Database"}, "ground_state": {"method": "r²SCAN+rVV10", "program": "dft", "energy_above_hull_meV_per_atom": 74, "magnetic_order": "none"}, "notes_on_the_results": {"notes": ["Without the coupling, neither edge is a threefold level that lies clear of the other bands, so no split-off energy is given.", "The remaining notes are on the crystal's structure and ground state.", "The crystal lies 74 meV per atom above another structure of this formula, a measured one (COD 1008246) in space group Pa-3.", "Another structure of this formula, a measured one (COD 2310524) in space group P4_2/mnm, lies 56 meV per atom below the crystal.", "In our tests on compounds of Rh, Ir, Pd, Pt or Au with oxygen or a halogen, so narrow a gap in r²SCAN+rVV10 was typically 45 to 65% narrower than HSE06's, which may itself be too wide."]}, "run_times": {"this_property": ["r²SCAN single point, 2 runs (6 atoms): 6 s (120 k-points) and 9 s (490 k-points) on 4 vCPUs (AMD EPYC).", "r²SCAN single point with band energies (6 atoms, 270 k-points, bands at 417 k-points): 7 s on 16 vCPUs (AMD EPYC).", "r²SCAN single point with band energies (6 atoms, 270 k-points, bands at 15 k-points): 6 s on 4 vCPUs (AMD EPYC).", "r²SCAN+SOC single point with band energies (6 atoms, 180 k-points, with a search for the band edges over many further k-points): 8 s on 16 vCPUs (AMD EPYC).", "Together these used 5.4 vCPU-minutes."]}}